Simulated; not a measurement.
{"formula": "AuIn2Se", "space_group": "Cmc2_1", "property": "optical response and colour of a metal", "method": {"name": "r²SCAN+rVV10", "program": "dft", "known_error": "In our tests on 21 metals, its reflectance near 633 nm missed the measured one by 4 percentage points in the median, but by 19 to 28 in copper, TiN and AuAl₂, and in an earlier test by 38 in VN."}, "notes": ["The spectrum is that of independent particles, without local fields or spin–orbit coupling. The free electrons' damping isn't calculated, but taken as 0.1 eV. The transitions between bands are smeared by 0.1 eV, and their lifetimes, which would smooth peaks and dips, are left out.", "A reflectance is a flat surface's at normal incidence, and the colour is that of its mirror reflection in daylight. They and ε are means over polarisations. The film is free-standing and has that mean ε, and the sunlight is AM1.5G. The sphere is far smaller than the wavelength, and a value for a range is a mean over photon energy. The dip is the lowest clear local minimum from 390 to 750 nm, and its place is only rough.", "r²SCAN+rVV10 puts the filled d bands of Au too high, so any transitions from them begin too low, in a true metal by some tenths of an eV.", "The lowest plasmon is taken as the first energy at which ε₁ rises through zero with an ε₂ under 2, or under 5 if that zero is sharp. The strongest peak of energy loss can lie far higher. Over 8 eV ε₁ often grazes zero, so the plasmon can be many eV wide, and another zero could have counted. Its energy hasn't been tested against measurement."], "structure": {"cell": {"a": 4.131, "b": 18.036, "c": 5.512}, "sites": [["Au", "4a", 0, 0.0234, 0], ["In", "4a", 0, 0.1633, 0.1639], ["In", "4a", 0, 0.4385, 0.2003], ["Se", "4a", 0, 0.3059, 0.978]], "relaxed_in": "r²SCAN+rVV10", "starting_structure": "a calculated one from the Alexandria database"}, "values": {"unscreened_plasma_energy_of_free_electrons_eV": 3.5, "least_unscreened_plasma_energy_over_polarisations_eV": 1.01, "polarisation_of_plasmon_and_onset": "along a", "lowest_plasmon_eV": 12.75, "interband_onset_eV": null, "reflectance_percent": {"450 nm": 53, "550 nm": 50, "633 nm": 49, "650 nm": 49}, "permittivity_at_633_nm": {"ε1": 6.1, "ε2": 18}, "dip_in_reflectance": {"wavelength_nm": 610, "reflectance_percent": 49}, "interband_ε2": {"0.5 eV": 4.7, "0.75 eV": 5.9, "1 eV": 11, "1.25 eV": 18, "1.5 eV": 22, "2 eV": 18, "3 eV": 10, "5 eV": 6.0}, "colour_CIELAB": {"L*": 76, "a*": -1, "b*": -2, "C*": 2}, "sunlight_absorbed_by_an_opaque_piece_percent": 48, "daylight_through_a_10_nm_film_percent": 23, "width_of_hyperbolic_range_eV": 0.76, "absorption_of_a_small_sphere_in_water_um2_per_um3": {"400 to 700 nm": 17, "700 to 1350 nm": 5.6}, "mean_interband_ε2_from_800_to_2500_nm": 12}, "ground_state": {"method": "r²SCAN+rVV10", "program": "dft", "energy_above_hull_meV_per_atom": 53, "magnetic_order": "none"}, "notes_on_the_results": {"notes": ["The free electrons' plasma energy is 3.50 eV (5.6 along a, 1.0 along b and 2.2 along c). The plasmon is given for light polarised along a, where the crystal conducts best. That polarisation's ε₁ first rises through zero at 2.41 eV, but with an ε₂ of 10 that is too damped to count as a plasmon. The lowest zero that is sharp, or has little loss, is the plasmon at 12.75 eV.", "Up to 8 eV, the mean ε₂ of the transitions between bands has a local peak of 22 at 1.5 eV. For light polarised along a, the ε₂ of the transitions between bands is already over 1 at 0.3 eV, the lowest energy that is looked at, so no onset is given. A clear window, in which it stays under 1 just above the plasmon, is looked for only where the plasmon lies under 5 eV.", "At 633 nm, by axis, ε is −0.83 + 11i along a, 8.8 + 23i along b and 10 + 20i along c. Depending on the polarisation, it reflects 46% along a, 52% along b and 49% along c, a contrast of 6 points.", "The absorption of a small sphere of it in water has no strong, clear peak between 0.5 and 5 eV, but rises to 73 μm² per μm³ by 5 eV. The sphere's plasmon needs ε₁ near −3.5 and a small ε₂.", "From 0.3 eV, the lowest energy that is looked at, to 1.06 eV the crystal is hyperbolic: ε₁ is negative for one polarisation and positive for another, and in both larger in size than ε₂. The loss matters least at 0.59 eV, where ε is −70 + 18i along a, 25 + 6.4i along b and 9.4 + 4.5i along c. Its upper end is set by the negative ε₁, and just beyond it ε is −11 + 12i along a."]}, "run_times": {"this_property": ["r²SCAN+rVV10 single point with independent-particle optics (8 atoms, 336 k-points, 168-point k-mesh for the optics, 119 bands, k·p interpolation between the k-points): 99 s on 4 vCPUs (AMD EPYC)."]}}